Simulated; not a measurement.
{"formula": "MgTe", "space_group": "P6_3/mmc", "property": "lattice thermal conductivity", "of": {"temperature_K": 600}, "method": {"name": "the phonons' Boltzmann equation with three-phonon, four-phonon and isotope scattering, and wave-like tunnelling between branches, on forces from r²SCAN+rVV10", "program": "The DFT code, phono3py 4.13 and FourPhonon 1.3, with our own scripts for the force constants", "known_error": "In our tests near 300 K, some in PBEsol, crystals that were too anharmonic for this method or had imaginary modes came out at 0.3 to 4 times the measured value."}, "notes": ["Wavevectors q are in the reciprocal axes of the conventional cell.", "The values leave out spin–orbit coupling.", "The remaining notes are on the crystal's structure and ground state.", "The gap in r²SCAN+rVV10 is typically 20 to 30% too narrow, by our tests.", "With spin–orbit coupling a gap in r²SCAN+rVV10 is usually too narrow, so it needn't be nearer the real one than the gap without."], "caution": "Some of these results are doubtful; see the notes after them.", "values": {"conductivity_W_per_m_K": null}, "structure": {"cell": {"a": 4.191, "c": 6.839}, "sites": [["Mg", "2a", 0, 0, 0], ["Te", "2c", "1/3", "2/3", 0.25]], "relaxed_in": "r²SCAN+rVV10", "starting_structure": "a calculated one from the Open Quantum Materials Database"}, "ground_state": {"method": "r²SCAN+rVV10", "program": "dft", "energy_above_hull_meV_per_atom": 23, "magnetic_order": "none"}, "notes_on_the_results": {"notes": ["The conductivity isn't settled, since at 600 K the calculated widths of its phonons are on average 11.1% of their frequencies, and we trust this perturbation theory only up to 8%. The fitted force constants give no imaginary phonon.", "The solution itself came to 1.44 W/(m K), as a mean over directions. That and the figures below may be far off, and count as no values. In our tests, crystals that were too anharmonic mostly came out at 0.4 to 0.9 times their measured conductivities, but CuI at 4 times. The force constants were fitted to the forces in 84 randomly displaced supercells, with Born charges found by perturbation theory with r²SCAN.", "By direction, the solution came to 1.25 W/(m K) in the plane of a and b, and 1.82 along c.", "The heat capacity is 1.57 MJ/(m³ K). In displacements as large as classical thermal motion's, the cubic forces are 29% of the harmonic ones. The strongest bonds set that figure, which says little of a loosely held atom. Over all the modes, most of which carry little heat, the phonons' widths are on average 11.1% of their frequencies. Four-phonon collisions make 15% of the scattering of those that carry the heat.", "Half of the heat is carried by phonons below 59 cm⁻¹, and nine tenths below 111, in a spectrum that reaches 310 and whose widest gap runs from 128 to 147. Half is carried by free paths of over 6.2 nm, in modes that hold 3.1% of the heat capacity. Half is carried by phonons that are faster than 2.2 km/s, and half by those that live longer than 2.7 ps. These medians follow whichever modes still carry the heat, so more scattering can raise them.", "By frequency, in steps of 20 cm⁻¹ from zero, the shares of the heat are 6, 24, 22, 21, 12, 8, 0, 0 and 2%, with 5% above 180. By branch, counted from the lowest at each wavevector, the first 6 carry 16, 29, 30, 7, 8 and 4%, and the other 6 together 7%.", "These are the 8 modes with the largest shares of the heat on this mesh of 3,971 wavevectors, each with its number of equivalent wavevectors, its frequency, speed and lifetime, and their joint share: branch 3 at q = (0, 0, 1/11), ×2, 21 cm⁻¹, 4.6 km/s, 62 ps, 3.9%; branch 2 at q = (1/19, 0, 1/11), ×12, 17 cm⁻¹, 2.5 km/s, 38 ps, 3.6%; branch 3 at q = (1/19, 0, 0), ×6, 21 cm⁻¹, 4.2 km/s, 19 ps, 3.0%; branch 3 at q = (1/19, 0, 1/11), ×12, 27 cm⁻¹, 4.1 km/s, 8.4 ps, 2.1%; branch 3 at q = (1/19, 1/19, 0), ×6, 35 cm⁻¹, 4.0 km/s, 13 ps, 1.3%; branch 2 at q = (1/19, 1/19, 2/11), ×12, 31 cm⁻¹, 2.3 km/s, 22 ps, 1.3%; branch 3 at q = (1/19, 0, 2/11), ×12, 43 cm⁻¹, 4.1 km/s, 6.2 ps, 1.2%; branch 2 at q = (2/19, 0, 2/11), ×12, 33 cm⁻¹, 2.3 km/s, 19 ps, 1.1%. The modes nearest Γ also stand for the longer waves that the mesh misses, so their shares, and those of the lowest frequencies, depend on the mesh.", "It would be 17% higher without four-phonon scattering, 1% higher with one isotope of each element, and the same by relaxation times, which treat every collision as resisting the flow. Tunnelling between modes gives 12% of it, or 0.18 W/(m K), which is left out of the shares of the heat above. Tunnelling isn't calculated again for any figure in grains, with one isotope or without four-phonon scattering. Our own correction for the longest sound waves, which phono3py's mesh samples poorly, gives 5% of the conductivity. In grains of 100 nm, whose walls scatter every phonon, it is 1.26 W/(m K), or 88% as much.", "At 600 K its phonons are strongly damped. Heat then also shifts their frequencies, which is left out, and can change the value by a third or more.", "A separate calculation of its harmonic spectrum, by frozen waves, found no imaginary mode at its own wavevectors.", "The remaining notes are on the crystal's structure and ground state.", "The crystal lies 23 meV per atom above another structure of this formula, a measured one (COD 1538744) in space group P6_3mc."]}, "run_times": {"this_property": ["Drawing of randomly displaced supercells: 1 s on 4 vCPUs (AMD EPYC).", "r²SCAN+rVV10 single point, 38 runs: from 5 s to 44 s (both of those: 32 atoms, 2×2×2 k-mesh) on 16 vCPUs, summing to 7.2 min.", "r²SCAN+rVV10 single point, 50 runs: from 8 s (16 atoms, 2×2×2 k-mesh) to 25 s (28 atoms, 8 k-points) on 4 vCPUs, summing to 12 min.", "r²SCAN DFPT permittivity and Born charges with their ground state (4 atoms, 196 k-points, 600-point k-mesh for the density and further k-points of its own for the field's response): 27 s on 4 vCPUs (AMD EPYC).", "phono3py and FourPhonon, phonon Boltzmann transport with three-phonon scattering and randomly sampled four-phonon processes, after a fit of force constants to given forces (4 atoms, 3,971 three-phonon q-points): 3.8 min on 16 vCPUs (Intel Xeon).", "Together these used 3.8 vCPU-hours."]}}